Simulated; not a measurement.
{"formula": "PdPuCl6", "space_group": "C2/m", "property": "altermagnetism and spin splitting", "method": {"name": "r²SCAN+rVV10", "program": "dft", "known_error": "Its classing of a given order agreed with a second analysis for all 137 antiferromagnets in our tests, so it is as sure as the calculated order and structure."}, "notes": ["These values belong to the calculated collinear order, which may well not be the real one, and another order would have others.", "The values leave out spin–orbit coupling.", "The remaining notes are on the crystal's structure and ground state.", "A partly filled 5f shell has several states in r²SCAN, and a calculation can end in one that is up to 0.1 eV per atom above the lowest, with another gap and another ranking of the magnetic orders.", "The moments on plutonium are the spins alone, without the orbital moment, which opposes the spin and is usually as large or larger. The real moments on plutonium, and their order, may be quite different, or they may vanish.", "r²SCAN puts the filled 5f levels of plutonium too high and the empty ones too low, so the real gap may be much wider than r²SCAN's, as it was by 1.5 to 2 eV in our tests of three dioxides.", "r²SCAN+rVV10 can choose the wrong magnetic order, or give one to a crystal that really has none."], "caution": "The crystal's structure or ground state is in some doubt; see the notes after the results.", "values": {"is_altermagnet": false, "largest_spin_moment_within_a_sphere_μB": 3.96}, "structure": {"cell": {"a": 6.635, "b": 10.45, "c": 6.66, "beta": 112.59}, "sites": [["Pd", "2a", 0, 0, 0], ["Pu", "2d", 0, 0.5, 0.5], ["Cl", "4i", 0.277, 0, 0.7313], ["Cl", "8j", 0.2117, 0.161, 0.2246]], "relaxed_in": "r²SCAN+rVV10", "starting_structure": "a calculated one from the Alexandria database"}, "ground_state": {"method": "r²SCAN+rVV10", "program": "dft", "energy_above_hull_meV_per_atom": 55, "magnetic_order": "antiferromagnetic", "kind_of_order_is_decided_in_this_method": false}, "notes_on_the_results": {"notes": ["In the calculated order, spins are parallel out to 6.63 Å, and opposed in all of the Pu–Pu pairs at 6.66 Å and in all at 7.38 Å. The real crystal's pattern can be another.", "It isn't an altermagnet, since a translation takes one spin's atoms to the other's, which makes the two spins' bands the same at every k-point. None of the orders that were searched is one.", "The remaining notes are on the crystal's structure and ground state.", "The magnetic order is undecided, since the lowest states are too close to rank with confidence.", "The gap depends on the order: in r²SCAN+rVV10 and on the same k-points, another state, with a net moment of 4.0 μB per formula unit, has a gap that is 0.18 eV narrower."]}}